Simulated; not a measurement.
{"formula": "WSb2S", "space_group": "C2/m", "property": "band gap", "method": {"name": "HSE06, without phonons or spin–orbit coupling, but for the values that name the coupling", "program": "dft", "known_error": "In our tests HSE06 closed several narrow gaps, of up to 0.3 eV, and an optical one of 0.75 eV. A zero can also be false where the real crystal has a lower symmetry."}, "notes": ["The calculation keeps the crystal's symmetry, so it could miss a gap that needs orbitals or charges to order, or atoms to pair."], "values": {"band_gap_eV": 0.0, "band_gap_with_spin_orbit_eV": 0.0}, "structure": {"cell": {"a": 18.462, "b": 3.231, "c": 6.538, "beta": 94.05}, "sites": [["W", "4i", 0.2439, 0, 0.3318], ["Sb", "4i", 0.0224, 0, 0.7962], ["Sb", "4i", 0.1731, 0, 0.925], ["S", "4i", 0.3441, 0, 0.5869]], "relaxed_in": "r²SCAN", "starting_structure": "a calculated one from the Alexandria database"}, "ground_state": {"method": "r²SCAN", "program": "dft", "energy_above_hull_meV_per_atom": 54, "band_gap_eV": 0.0, "band_gap_with_spin_orbit_eV": 0.0, "magnetic_order": "none"}, "notes_on_the_results": {"notes": ["When HSE06 is made self-consistent with spin–orbit coupling, there is still no gap."]}, "run_times": {"this_property": ["HSE06 single point with band energies (8 atoms, 80 k-points, bands at 8 k-points): 24 s on 16 vCPUs (AMD EPYC).", "HSE06 single point (8 atoms, 80 k-points): 18 s on 16 vCPUs (AMD EPYC).", "r²SCAN+SOC single point with band energies (8 atoms, 144 k-points, with a search for the band edges over many further k-points): 15 s on 16 vCPUs (AMD EPYC).", "HSE06+SOC single point with band energies (8 atoms, 80 k-points, bands at 3 k-points): 3.7 min on 16 vCPUs (AMD EPYC).", "Together these used 74 vCPU-minutes."]}}